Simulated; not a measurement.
{"formula": "MoCrP2", "space_group": "Imm2", "property": "magnetic ground state among collinear orders", "method": {"name": "r²SCAN", "program": "dft", "known_error": "On metals of V to Ni other than oxides and halides in our tests, it told rightly whether a magnet has a net moment or is an antiferromagnet in 82 of 96, made strong magnets' net moments 14% too large on average, and gave moments to 13 of 22 that have no magnetic order. Its competing phases and elements may have used any of our builds. Put on one zero, their energies agreed within 0.13 meV per atom in nine of ten, but about one magnetic run in fifty ended in another state."}, "notes": ["The moments are spins alone, and a site's is that within a sphere whose radius is about 0.4 of its atom's shortest bond.", "A label such as P1 counts that element's sites, in the structure's order.", "r²SCAN puts the magnetic metals Cr, Fe and Co too low in energy beside many of their compounds, so one that has been made can seem unstable, most of all where that element is among its competing phases.", "Plain r²SCAN's moments in the antiferromagnetic metals that we tested were about right where the measured ones are large, but 1 to 2 μB too high where those are about 2 μB or less. Plain r²SCAN also gives moments, small or large, to many metals that have no magnetic order."], "caution": "Some of these results are doubtful; see the notes after them.", "structure": {"cell": {"a": 3.236, "b": 3.167, "c": 10.756}, "sites": [["Mo", "2a", 0, 0, 0], ["Cr", "2b", 0, 0.5, 0.2563], ["P", "2a", 0, 0, 0.5916], ["P", "2b", 0, 0.5, 0.8286]], "relaxed_in": "r²SCAN", "starting_structure": "a calculated one from the Alexandria database"}, "values": {"magnetic_order": "antiferromagnetic", "kind_of_order_is_decided_in_this_method": true, "net_moment_μB_per_formula_unit": 0.0, "site_moments_μB": {"Mo": [0.05, -0.05], "Cr": [2.08, -2.08], "P1": [0.03, -0.03], "P2": [0.11, -0.11]}, "list_of_orders": [{"order": "the ground state's order (spins opposed in none of the Cr–Cr pairs at 3.15 Å, none at 3.23 Å and all at 5.85 Å)", "energy_meV_per_magnetic_atom": -25}, {"order": "parallel spins", "energy_meV_per_magnetic_atom": 0}, {"order": "spins opposed in none of the Cr–Cr pairs at 3.15 Å, all at 3.23 Å and half at 5.85 Å", "energy_meV_per_magnetic_atom": 62}, {"order": "spins opposed in all of the Cr–Cr pairs at 3.15 Å, none at 3.23 Å and half at 5.85 Å", "energy_meV_per_magnetic_atom": 123}]}, "ground_state": {"method": "r²SCAN", "program": "dft", "energy_above_hull_meV_per_atom": 96}, "notes_on_the_results": {"notes": ["By their coarse meshes of k-points, the list's energies can be several meV off.", "Spins are parallel out to 4.53 Å, and opposed in all of the Cr–Cr pairs at 5.84 Å and in none at 6.33 Å. The spins form alternating (001) layers, 5.4 Å apart.", "This is the lowest state found from ten collinear starts. The list's distances and energies, per Cr, are from rougher runs with fewer k-points, on the structure relaxed from parallel spins. With the two compared states relaxed and with the full k-points, this state lies 28 meV per Cr below parallel spins. The list leaves out further states, from +168 up."]}}